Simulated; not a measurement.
{"formula": "Bi2Mg4O9", "space_group": "P-3c1", "property": "point defect", "of": {"defect": "Mg vacancy", "site": ["Mg", "4d", "1/3", "2/3", 0.3124]}, "method": {"name": "HSE06 supercell at one k-point, with the atoms held where r²SCAN left them after a search in PBEsol, and corrected for its size", "program": "VASP 6.6.1, with our DFT code for the band gap and the permittivities, and pydefect 0.10.1 for the correction", "known_error": "This sort of defect wasn't checked systematically, but donors' levels deeper than 0.1 eV were 0.3 eV from measured ones on average, and anion vacancies' 0.5 eV; it binds localised holes less deeply than our study in r²SCAN, by up to 2 eV in the widest gaps."}, "notes": ["Only the nearest neighbours are listed, so longer bonds may be left out.", "The remaining notes are on the crystal's structure and ground state.", "The gap in r²SCAN is typically 20 to 30% too narrow, by our tests."], "caution": "Some of these results are doubtful; see the notes after them.", "structure": {"cell": {"a": 5.287, "c": 14.23}, "sites": [["Bi", "4c", 0, 0, 0.1406], ["Mg", "4d", "1/3", "2/3", 0.0166], ["Mg", "4d", "1/3", "2/3", 0.3124], ["O", "6f", 0.2966, 0, 0.25], ["O", "12g", 0.0298, 0.3704, 0.9163]], "relaxed_in": "r²SCAN", "starting_structure": "a calculated one from the Alexandria database"}, "values": {"host_band_gap_eV": 2.85, "stable_charges": [3, 2, 1, 0, -2], "transition_levels": [{"charges": "+3/+2", "above_valence_band_eV": 0.8, "below_conduction_band_eV": 2.05}, {"charges": "+2/+1", "above_valence_band_eV": 0.84, "below_conduction_band_eV": 2.01}, {"charges": "+1/0", "above_valence_band_eV": 1.47, "below_conduction_band_eV": 1.38}, {"charges": "0/-2", "above_valence_band_eV": 1.55, "below_conduction_band_eV": 1.3}]}, "ground_state": {"method": "r²SCAN", "program": "our DFT code", "energy_above_hull_meV_per_atom": 0, "magnetic_order": "none"}, "notes_on_the_results": {"notes": ["Charges from +4 to −2 were calculated, in a supercell of 120 atoms whose images lie 10.6 Å apart. There, at one mean-value k-point, away from Γ, VASP relaxed 54 defect structures with PBEsol, and then, with r²SCAN, the best at each charge that the defect held. A relaxation stops, often at its first step in the second functional, once it is predicted to gain under 4 meV more in the first or 8 meV in the second, and that gain is counted. One that runs out of steps may have up to 50 meV left. The size correction (after Kumagai and Oba) uses a static permittivity of 9.8 to 13.7 by axis. Of two sites it is on the one that is lowest at a charge of −2, by 0.76 eV in PBEsol. Its other charges were started only there, and on another site its levels may differ.", "VASP then ran HSE06 on eight of the defect's structures and on the perfect cell, with the atoms held. Those are the states that were stable in r²SCAN or might become so, and the hybrid hasn't tested any other charge. The valence-band top is the perfect cell's highest level, moved by r²SCAN's step from its k-point to the true top, and the gap of 2.8 eV is HSE06's by our DFT code. These values leave out spin–orbit coupling, which widens the ground state's gap by 0.04 eV.", "As the Fermi level rises through the gap, the defect's charge goes from +3 to +2, then +1, then 0, then −2. (+3/+2) lies 0.80 eV above the valence-band top and 2.05 eV below the conduction-band bottom. (+2/+1) lies 0.84 eV above the valence-band top and 2.01 eV below the conduction-band bottom. (+1/0) lies 1.47 eV above the valence-band top and 1.38 eV below the conduction-band bottom. (0/−2) lies 1.55 eV above the valence-band top and 1.30 eV below the conduction-band bottom. It takes more than one electron at once (negative U), and there the charge −1 lies 0.11 eV higher.", "Counting from the valence-band top, the study from r²SCAN's energies, in the same gap, has (+3/+2) at 0.83 eV; (+2/+1) at 0.84 eV; (+1/−1) at 1.45 eV; (−1/−2) at 1.69 eV. That study's energy at a charge of −1 isn't plain r²SCAN's, whose self-interaction tends to spread a carrier. The trapped hole's energy is taken from its orbital, as calculated in the same structure without that carrier.", "At a charge of −2, its 6 nearest O (at first 2.07 to 2.17 Å away) move about 0.2 Å outwards. At a charge of 0, one O atom nearby moves 1.0 Å, and then has 1 O at 1.48 Å, while one other O atom moves 0.6 Å. At a charge of +1, with one unpaired electron and 94% of the atoms' spin on two O, one O atom nearby moves 1.2 Å, and then has 1 O at 1.33 Å. At a charge of +2, one O atom nearby moves 2.0 Å, into the empty site, and then has 2 O at 1.47 Å. At a charge of +3, with one unpaired electron and 79% of the atoms' spin on two O, one O atom nearby moves 2.0 Å, into the empty site, and then has 2 O at 1.33 to 1.40 Å.", "At a charge of +3, HSE06 leaves a force of 1.7 eV/Å, net of any in the perfect cell, on an atom, so that state might gain up to some tenths of an eV by relaxing. With self-interaction taken out, the study in r²SCAN traps a hole 1.69 eV from the valence-band top, at a charge of −1. Methods can differ by half an eV or more on such a carrier, even on one structure.", "At a charge of +2 at least one starting structure didn't settle, or rearranged the whole cell, and is left out. At a charge of 0 or above, the vacancy's holes can bond the anions around it in many ways. So further starting structures brought those anions together, or moved one towards the empty site. The most promising new structures, if any, were also relaxed in r²SCAN, and count where it finds them clearly lower. A still lower one isn't ruled out.", "The charge +2 is stable by only 0.02 eV, which is within this method's error, so it may not be stable at all. In such a compound of Bi, HSE06's gap may be too wide as well as too narrow, and the levels' depths err with it."]}, "run_times": {"this_property": ["Our DFT code, HSE06 single point with band energies (30 atoms, 36 k-points, bands at 1 k-point): 78 s on 16 vCPUs (AMD EPYC).", "Our DFT code, r²SCAN single point with band energies (30 atoms, 72 k-points, bands at 4 k-points): 20 s on 4 vCPUs (AMD EPYC).", "Our DFT code, r²SCAN DFPT Γ-point phonons, permittivity and Born charges with their ground state (30 atoms, 50 k-points, further k-points of its own for the field's response): 2.0 min on 16 vCPUs (AMD EPYC).", "pydefect, finite-size charge corrections, 68 runs: 2 to 7 s each on 4 vCPUs, summing to 3.1 min.", "Its runs, timed or not, include those on the perfect crystal, and the semilocal search for the defect's structures."]}}